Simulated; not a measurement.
{"formula": "BaIrAl2", "space_group": "Cmcm", "property": "Mössbauer parameters", "of": {"nucleus": "193Ir"}, "method": {"name": "r²SCAN", "program": "dft", "known_error": "These runs use's own PAW data, which differ from the ground state's."}, "notes": ["Spin–orbit coupling is left out, which can move the gradients at and beside Ir. In our tests it moved some heavy elements' by next to nothing, and Bi's in Bi₂Se₃ by over half."], "structure": {"cell": {"a": 4.276, "b": 12.299, "c": 7.306}, "sites": [["Ba", "4c", 0, 0.043, 0.25], ["Ir", "4c", 0, 0.7827, 0.25], ["Al", "8f", 0, 0.3054, 0.0642]], "relaxed_in": "r²SCAN", "starting_structure": "a calculated one from the Alexandria database"}, "values": {"sites": {"Ir": {"isomer_shift_mm_per_s": 1.19, "quadrupole_splitting_mm_per_s": 3.88, "Vzz_1e21_V_per_m2": 25.1, "asymmetry": 0.04, "Vzz_axis": "along b"}}}, "ground_state": {"method": "r²SCAN", "program": "dft", "energy_above_hull_meV_per_atom": 0, "magnetic_order": "none"}, "notes_on_the_results": {"notes": ["The parameters are for atoms at rest. Velocities are for the γ ray of 73 keV. The splitting has the sign of eQVzz, for the ground level's tabulated quadrupole moment Q of +751 mb (Stone, IAEA, INDC(NDS)-0833, 2021).", "By Löwdin's projections in the DFT code, Ir's d orbitals hold 8.26 electrons, and dxy + dx²−y² − (dxz + dyz)/2 − dz² is −0.10, with z along the axis of Vzz. These counts move charge from anions to cations, so they compare only between sites with like neighbours, and to about 0.03 electron. A positive imbalance makes Vzz more positive, but uneven p orbitals, which aren't counted, often outweigh it.", "The isomer shift is against Ir metal, from the density at the nucleus by a straight line that is fitted to the measured shifts of 7 sites. So few sites make the known error itself unsure, and five of them are complex ions, which we calculated in salts of our own choice."]}, "run_times": {"this_property": ["r²SCAN single point with electric field gradients (8 atoms, 2,058 k-points): 1.9 min on 4 vCPUs (Intel Xeon).", "r²SCAN single point with electric field gradients on a coarser k-mesh as a check (8 atoms, 1,120 k-points): 55 s on 4 vCPUs (Intel Xeon).", "r²SCAN single point (8 atoms, 480 k-points): 22 s on 4 vCPUs (AMD EPYC).", "Together these used 13 vCPU-minutes."]}}